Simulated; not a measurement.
{"formula": "CrMn2Ru", "space_group": "P4/mmm", "property": "optical response and colour of a metal", "method": {"name": "r²SCAN", "program": "dft", "known_error": "In our tests on 21 metals, its reflectance near 633 nm missed the measured one by 4 percentage points in the median, but by 19 to 28 in copper, TiN and AuAl₂, and in an earlier test by 38 in VN."}, "notes": ["The spectrum is that of independent particles, without local fields or spin–orbit coupling. The free electrons' damping isn't calculated, but taken as 0.1 eV. The transitions between bands are smeared by 0.1 eV, and their lifetimes, which would smooth peaks and dips, are left out.", "A reflectance is a flat surface's at normal incidence, and the colour is that of its mirror reflection in daylight. They and ε are means over polarisations. The film is free-standing and has that mean ε, and the sunlight is AM1.5G. The sphere is far smaller than the wavelength, and a value for a range is a mean over photon energy. The dip is the lowest clear local minimum from 390 to 750 nm, and its place is only rough.", "These are the figures of the magnetic order that is given, and can change much with that order. The plasma energy and colour can be far off if the moments are false.", "The lowest plasmon is taken as the first energy at which ε₁ rises through zero with an ε₂ under 2, or under 5 if that zero is sharp.", "The remaining notes are on the crystal's structure and ground state.", "r²SCAN can give a metal moments that are too large, or that the real one lacks, and can choose the wrong order.", "r²SCAN's large moments on Mn made several metals' volumes over 5% too large in our tests."], "values": {"unscreened_plasma_energy_of_free_electrons_eV": 3.93, "least_unscreened_plasma_energy_over_polarisations_eV": 3.74, "polarisation_of_plasmon_and_onset": "along c", "lowest_plasmon_eV": null, "interband_onset_eV": null, "reflectance_percent": {"450 nm": 52, "550 nm": 50, "633 nm": 48, "650 nm": 48}, "permittivity_at_633_nm": {"ε1": 7.4, "ε2": 18}, "dip_in_reflectance": {"wavelength_nm": 610, "reflectance_percent": 47}, "interband_ε2": {"0.5 eV": 41, "0.75 eV": 41, "1 eV": 29, "1.25 eV": 28, "1.5 eV": 24, "2 eV": 18, "3 eV": 24, "5 eV": 11}, "colour_CIELAB": {"L*": 75, "a*": 0, "b*": -3, "C*": 3}, "sunlight_absorbed_by_an_opaque_piece_percent": 45, "daylight_through_a_10_nm_film_percent": 22, "width_of_hyperbolic_range_eV": 0.0, "absorption_of_a_small_sphere_in_water_um2_per_um3": {"400 to 700 nm": 9.9, "700 to 1350 nm": 5.4}, "mean_interband_ε2_from_800_to_2500_nm": 32}, "structure": {"cell": {"a": 4.221, "c": 3.071}, "sites": [["Cr", "1a", 0, 0, 0], ["Mn", "2e", 0, 0.5, 0.5], ["Ru", "1c", 0.5, 0.5, 0]], "relaxed_in": "r²SCAN", "starting_structure": "a calculated one from the Alexandria database"}, "ground_state": {"method": "r²SCAN", "program": "dft", "energy_above_hull_meV_per_atom": 0, "magnetic_order": "ferrimagnetic"}, "notes_on_the_results": {"notes": ["The free electrons' plasma energy is 3.93 eV (3.7 across c and 4.3 along c). The plasmon is given for light polarised along c, where the crystal conducts best. That polarisation's ε₁ first rises through zero at 0.73 eV, but with an ε₂ of 36 that is too damped to count as a plasmon. That polarisation has no plasmon up to 24 eV.", "Up to 8 eV, the mean ε₂ of the transitions between bands has a local peak of 24 at 2.9 eV. For light polarised along c, the ε₂ of the transitions between bands is already over 1 at 0.3 eV, the lowest energy that is looked at, so no onset is given.", "At 633 nm, depending on the polarisation, it reflects 49% across c and 46% along c, a contrast of 3 points.", "The absorption of a small sphere of it in water has no strong, clear peak between 0.5 and 5 eV, but rises to 43 μm² per μm³ by 5 eV. The sphere's plasmon needs ε₁ near −3.5 and a small ε₂.", "From 3.41 eV to 3.62 eV, ε₁ is negative for one polarisation and positive for another, and that is the widest of several such stretches. But to count as hyperbolic it has to be larger in size than ε₂ in both, and no such range is 0.05 eV wide. Within that stretch it comes nearest at 3.52 eV, where ε is −1.2 + 18i across c and 0.50 + 19i along c."]}, "run_times": {"this_property": ["r²SCAN single point with independent-particle optics (4 atoms, 3,630 k-points, 1,815-point k-mesh for the optics, 73 bands, k·p interpolation between the k-points, spin-polarised): 2.0 min on 4 vCPUs (AMD EPYC)."]}}